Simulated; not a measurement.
{"formula": "La2ZnIn3", "space_group": "Pmm2", "property": "plasma frequency and Fermi velocity", "method": {"name": "r²SCAN", "program": "The DFT code and BoltzTraP2 26.3.1", "known_error": "In our tests on 28 metals, its plasma frequencies missed the measured ones by 13% in the median and were mostly too high, most of all in the magnets Fe and FeSn, at 1.7 and 2.6 times the measured."}, "notes": ["BoltzTraP2 interpolated the bands from 230 irreducible k-points. The sums over the Fermi surface are at 300 K, without spin–orbit coupling. The plasma frequency is Drude's, unscreened. All electrons are taken to have one mean free path λ, which isn't calculated. Correlations that make electrons heavier are left out."], "caution": "The crystal's structure or ground state is in some doubt; see the notes after the results.", "structure": {"cell": {"a": 4.014, "b": 4.843, "c": 8.401}, "sites": [["La", "1a", 0, 0, 0], ["La", "1b", 0, 0.5, 0.4929], ["Zn", "1c", 0.5, 0, 0.3258], ["In", "1c", 0.5, 0, 0.6488], ["In", "1d", 0.5, 0.5, 0.1749], ["In", "1d", 0.5, 0.5, 0.8311]], "relaxed_in": "r²SCAN", "starting_structure": "a calculated one from the Alexandria database"}, "values": {"plasma_frequency_eV": 3.41, "rms_fermi_velocity_1e5_m_per_s": 4.54, "resistivity_times_mean_free_path_1e-16_ohm_m2": 20.3, "lowest_plasma_frequency_eV": 2.86, "highest_plasma_frequency_eV": 4.11, "resistivity_times_mean_free_path_along_best_axis_1e-16_ohm_m2": 13.3, "resistivity_times_mean_free_path_along_worst_axis_1e-16_ohm_m2": 32.4}, "ground_state": {"method": "r²SCAN", "program": "dft", "energy_above_hull_meV_per_atom": 29, "magnetic_order": "none"}, "notes_on_the_results": {"notes": ["The plasma frequency is 4.11 eV along a, 3.12 along b and 2.86 along c, with a root mean square of 3.41. On their own k-mesh, these sums have 0.59 states per eV and atom at the Fermi level.", "The resistivity times λ is 13.3 × 10⁻¹⁶ Ω m² along a, 24.2 along b and 32.4 along c, with a harmonic mean of 20.3.", "The remaining notes are on the crystal's structure and ground state.", "Another structure of this formula, one built by analogy with a form of Sr₂ZnIn₃, in space group Cm, lies 16 meV per atom below the crystal."]}, "run_times": {"this_property": ["r²SCAN single point with band energies (6 atoms, 280 k-points, bands at 92 k-points): 32 s on 4 vCPUs (Intel Xeon).", "r²SCAN single point with band energies, 2 runs (6 atoms, 280 k-points): 10 s (bands at 230 k-points) and 22 s (bands at 320 k-points) on 16 vCPUs (Intel Xeon).", "BoltzTraP2, band interpolation and Boltzmann transport, 2 runs (6 atoms, 5 bands): 4 s (92 irreducible k-points) and 5 s (230 irreducible k-points) on 4 vCPUs (AMD EPYC).", "Together these used 11 vCPU-minutes."]}}